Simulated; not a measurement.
{"formula": "HgInPSe", "space_group": "R3m", "property": "Seebeck coefficient against doping and temperature", "of": {"carriers": "electrons"}, "method": {"name": "Boltzmann equation at a constant relaxation time, on HSE06's bands with spin–orbit coupling, as our own script fitted them to its levels and r²SCAN's", "program": "The DFT code and BoltzTraP2 26.3.1", "known_error": "In our tests on 16 doped crystals with gaps under 1 eV in r²SCAN, it missed 66 measured coefficients by 20 μV/K in the median, and nine in ten by under 70."}, "notes": ["BoltzTraP2 interpolated the bands from 205 k-points that symmetry leaves distinct, and misses further points near the edges by about 1 meV.", "The undoped values hang on the gap, and the coefficient above all on the assumption that electrons and holes have the same relaxation time. At 300 and 600 K they hold only for a perfect crystal, since a real one's defects can outnumber so few carriers. At 300 K the coefficient can be tens of μV/K off, since the sums count no state over 18 kT from the Fermi level.", "Each mass is that of one parabolic band with as many electrons and the same conductivity or Seebeck coefficient. Those are of the electrons alone, and count the undoped crystal's own among them.", "The values without an axis are for grains of all orientations side by side.", "While one sign of carrier conducts, the coefficient depends on how the relaxation time changes with energy, and not on its length. The second set of values has scattering in proportion to the density of states, which in doped crystals missed measurements by more, nearly always falling short, and sometimes had the wrong sign.", "The highest power factor is sought among the dopings of 10¹⁷ to 10²¹ per cm³ that give the coefficient the carriers' own sign, and leave the Fermi level within 0.5 eV of the gap.", "Doping only moves the Fermi level in the static crystal's bands, which is crude at 10²¹ per cm³. Phonon drag and polarons are left out, and whether the crystal can be so doped or so heated isn't calculated.", "The remaining notes are on the crystal's structure and ground state.", "The ground state's two gaps alone don't show whether spin–orbit coupling has inverted the bands."], "caution": "Some of these results are doubtful; see the notes after them.", "structure": {"cell": {"a": 4.213, "c": 21.064}, "sites": [["Hg", "3a", 0, 0, 0], ["In", "3a", 0, 0, 0.4868], ["P", "3a", 0, 0, 0.1171], ["Se", "3a", 0, 0, 0.6111]], "relaxed_in": "r²SCAN+rVV10", "starting_structure": "a calculated one, made by putting other elements into a structure from the Materials Project or the Crystallography Open Database and relaxing it with the learned potential PET-OMat"}, "values": {"net_doping_per_cm3": [1e+18, 1e+19, 1e+20, 1e+21], "seebeck_coefficient_microvolt_per_K": {"300 K": [-142, -46, null, null], "600 K": [-228, -89, null, null], "900 K": [-264, -129, null, null]}, "seebeck_coefficient_with_scattering_by_density_of_states_microvolt_per_K": {"300 K": [-91, -13, null, null], "600 K": [-162, -33, null, null], "900 K": [-205, -59, null, null]}, "seebeck_coefficient_by_axis_microvolt_per_K": {"a": {"300 K": [-141, -45, null, null], "600 K": [-227, -88, null, null], "900 K": [-259, -127, null, null]}, "c": {"300 K": [-144, -47, null, null], "600 K": [-232, -92, null, null], "900 K": [-274, -132, null, null]}}, "conductivity_over_relaxation_time_1e18_per_ohm_m_s": {"300 K": [0.43, 3.1, null, null], "600 K": [0.38, 2.9, null, null], "900 K": [0.37, 2.7, null, null]}, "conductivity_over_relaxation_time_by_axis_1e18_per_ohm_m_s": {"a": {"300 K": [0.43, 3.0, null, null], "600 K": [0.38, 2.8, null, null], "900 K": [0.37, 2.7, null, null]}, "c": {"300 K": [0.43, 3.2, null, null], "600 K": [0.38, 3.1, null, null], "900 K": [0.38, 2.9, null, null]}}, "undoped_seebeck_coefficient_microvolt_per_K": {"300 K": -707, "600 K": -368, "900 K": -240}, "undoped_seebeck_coefficient_with_scattering_by_density_of_states_microvolt_per_K": {"300 K": -922, "600 K": -452, "900 K": -291}, "undoped_seebeck_coefficient_by_axis_microvolt_per_K": {"a": {"300 K": -631, "600 K": -335, "900 K": -216}, "c": {"300 K": -882, "600 K": -438, "900 K": -289}}, "undoped_conductivity_over_relaxation_time_1e18_per_ohm_m_s": {"300 K": 1.9e-05, "600 K": 0.013, "900 K": 0.14}, "undoped_conductivity_over_relaxation_time_by_axis_1e18_per_ohm_m_s": {"a": {"300 K": 1.9e-05, "600 K": 0.013, "900 K": 0.15}, "c": {"300 K": 1.7e-05, "600 K": 0.012, "900 K": 0.14}}, "undoped_carriers_of_each_sign_per_cm3": {"300 K": 35000000000000.0, "600 K": 2.8e+16, "900 K": 3.8e+17}, "fermi_level_above_the_conduction_band_bottom_eV": {"300 K": [0.05, 0.24, null, null], "600 K": [0.01, 0.22, null, null], "900 K": [-0.04, 0.19, null, null]}, "conductivity_mass_in_electron_masses": {"300 K": [0.065, 0.092, null, null], "600 K": [0.075, 0.097, null, null], "900 K": [0.085, 0.1, null, null]}, "seebeck_mass_in_electron_masses": {"300 K": [0.056, 0.071, null, null], "600 K": [0.061, 0.073, null, null], "900 K": [0.067, 0.077, null, null]}, "highest_power_factor_over_relaxation_time_1e10_W_per_m_K2_s": {"300 K": 0.87, "600 K": 2.4, "900 K": 4.5}, "doping_at_that_power_factor_per_cm3": {"300 K": 1e+18, "600 K": 4e+18, "900 K": 1e+19}, "seebeck_coefficient_at_that_power_factor_microvolt_per_K": {"300 K": -137, "600 K": -130, "900 K": -125}, "gap_of_these_bands_eV": 0.55}, "ground_state": {"method": "r²SCAN+rVV10", "program": "dft", "energy_above_hull_meV_per_atom": 29, "magnetic_order": "none"}, "notes_on_the_results": {"notes": ["The bands are r²SCAN's, corrected by a fit to HSE06's own levels at 58 k-points. Near the edges the fit misses a point that is left out of it by about 5 meV, on average.", "The bands have a gap of 0.55 eV, against a gap of 0.19 eV in r²SCAN with spin–orbit coupling.", "Within 0.3 eV of their bottom, the conduction bands have minima at Γ (one valley). Near the valence band's top the fit misses one of HSE06's own levels by 41 meV.", "The undoped crystal's own electrons and holes change the coefficient by 10 μV/K or more up to 10¹⁸ per cm³ at 900 K, and the second set's often at heavier doping and lower temperature too. Those values hang on the gap, and on giving electrons and holes the same relaxation time.", "A null Seebeck coefficient at one doping is where the Fermi level would lie over 0.5 eV beyond the gap, which wasn't calculated.", "The remaining notes are on the crystal's structure and ground state.", "In r²SCAN+rVV10, a gap as narrow as this crystal's is often half the real one, or less."]}, "run_times": {"this_property": ["r²SCAN single point, 2 runs (4 atoms): 7 s (108 k-points) and 7 s (392 k-points) on 4 vCPUs (AMD EPYC).", "r²SCAN single point with band energies, 3 runs (4 atoms, 242 k-points): from 6 s (bands at 3 k-points) to 12 s (bands at 150 k-points) on 4 vCPUs (AMD EPYC), summing to 26 s.", "r²SCAN+SOC single point with band energies, 4 runs (4 atoms, 196 k-points): from 16 s (bands at 6 k-points) to 29 s (bands at 48 k-points) on 4 vCPUs (AMD EPYC), summing to 84 s.", "r²SCAN+SOC single point with band energies, 2 runs (4 atoms, 196 k-points): 11 s (bands at 82 k-points) and 13 s (bands at 73 k-points) on 16 vCPUs (AMD EPYC).", "Gaussian-process model of a hybrid's correction to the bands, 3 runs: 1 to 3 s each on 4 vCPUs (Intel Xeon), summing to 6 s.", "HSE06+SOC single point with band energies, 2 runs (4 atoms, 64 k-points, light settings): 65 s (bands at 20 k-points) and 90 s (bands at 28 k-points) on 16 vCPUs (AMD EPYC).", "BoltzTraP2, band interpolation and Boltzmann transport (4 atoms, 10 bands, 205 irreducible k-points): 14 s on 4 vCPUs (Intel Xeon).", "BoltzTraP2, band interpolation and search for valleys (4 atoms, 10 bands, 205 irreducible k-points): 19 s on 4 vCPUs (Intel Xeon).", "Together these used 59 vCPU-minutes."]}}